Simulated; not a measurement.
{"series": "Mg in place of the oxide's cation, in a stack of monoclinic HfO₂(010) between Mo(110) electrodes with 5.6 more O per nm², by its depth", "what_changes": "its depth", "about": "These values are gathered from the members' own records, and the series may have further members that aren't given here. A pair of members is compared in the methods that have both. The methods disagree on it if two put it in opposite orders, each by more than any stated margin, and it's otherwise too close to tell if one is within that margin. Signs are counted likewise. A percentage is null where the mean size is within the margin. Agreement between methods doesn't show that they're right.", "quantities": [{"quantity": "the formation energy at the electrode's Fermi level, with atoms from their elements, in eV", "methods_and_checks": ["Plane-wave PAW DFT, with waves that fade out about a cutoff of 510 eV and end at 561, a shifted 2×2×1 k-mesh and 0.2 eV of Gaussian smearing, extrapolated to none. The meta-GGA r²SCAN relaxed all the atoms, and so did the screened hybrid HSE06 for a defect that was put over 3.5 Å into the oxide. The other values, with the meta-GGA LAK's and the GGA PBEsol's, are single points on r²SCAN's structures. Each functional's last run had a search for lower electronic states, and a free spin unless a note says otherwise. A hybrid gives the oxide the widest gap of these, and is the least suited to the metal. Against 10 measured barriers for electrons, in stacks with stoichiometric interfaces, HSE06 was 1.34 eV off on average (42% of their size), mostly too low. That failed our check, as it did no better between like cases than predicting no change. Against 8 measured barriers for electrons, in stacks with oxidised interfaces, HSE06 was 0.80 eV off on average (25% of their size), mostly too low. That failed our check, as it did no better between like cases than predicting no change. A defect's shift of the barrier had the measured sign in 9 of 9 cases in HSE06, as a median over sites, though 7 of those medians were under 0.1 eV. No formation energy or size of a shift was checked. The cell is neutral, so any charge on the defect comes from the electrodes, whose Fermi level sets it. Every value is for this cell's 9.4 × 10¹³ defects per cm², with no correction to a lone defect. Inside the oxide that density favours smaller charges, lowers a positive defect's levels and raises a negative one's. No value has vibrations or temperature."], "members": [{"member": "3.2 Å from the electrode's outer plane at interface 1, in the monoclinic HfO₂, where Hf91 had seven O", "HSE06": 2.35, "LAK": 2.12, "r²SCAN": 2.21, "PBEsol": 2.06}, {"member": "10.6 Å from the electrode's outer plane at interface 2, in the monoclinic HfO₂, where Hf161 had seven O", "note": "Its charge state is −2 in HSE06, LAK and r²SCAN. In HSE06 the bonding also changed over 5 Å from the defect (Mo71–O77), which is particular to this model, and the bands' shifts include that dipole. By a continuum model that is good to about a factor of two, with a charge of −2 its periodic copies raise the formation energy by roughly 0.4 eV, against a lone defect's between the same electrodes.", "HSE06": 2.38, "LAK": 2.23, "r²SCAN": 2.26}], "agreement": {"margin": 0.05, "all methods": {"on_each_member's_sign": {"agree": 2, "disagree": 0}, "on_each_pair's_order": {"agree": 0, "disagree": 0, "too_close_to_tell": 1}}, "LAK against HSE06": {"on_each_member's_sign": {"agree": 2, "disagree": 0}, "on_each_pair's_order": {"agree": 0, "disagree": 0, "too_close_to_tell": 1}, "mean_difference": -0.19, "mean_absolute_difference_as_percent_of_the_mean_size": 8.0, "mean_absolute_difference_in_changes_between_members_as_percent_of_their_mean_size": null}, "r²SCAN against HSE06": {"on_each_member's_sign": {"agree": 2, "disagree": 0}, "on_each_pair's_order": {"agree": 0, "disagree": 0, "too_close_to_tell": 1}, "mean_difference": -0.13, "mean_absolute_difference_as_percent_of_the_mean_size": 5.5, "mean_absolute_difference_in_changes_between_members_as_percent_of_their_mean_size": null}}}]}